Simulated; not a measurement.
{"formula": "Sn4As3", "space_group": "R-3m", "property": "relaxed structure and ground state", "method": {"name": "B3LYP", "program": "dft", "in_general": "The crystal is relaxed with density functional theory in a plane-wave PAW code, using B3LYP, a hybrid functional that was fitted to molecules, with a fifth of exact exchange, with spin. DFT starts from a learned potential's guess (PET-MAD or PET-OMat) where that lies near the starting structure, and from the starting structure too where the guess goes far. A few collinear magnetic orders are tried wherever a moment survives, and the relaxation keeps the starting symmetry unless such an order lowers it. All this is at 0 K, for perfectly ordered crystals, without zero-point energy, spin–orbit coupling, a Hubbard U or long-range dispersion forces. Here r²SCAN relaxes each crystal first and searches its magnetic orders. B3LYP then relaxes it again on a coarser k-mesh, and its energy is corrected to the usual mesh by the change that r²SCAN shows between the two. In HSE06, where we tested it, that leaves an error of about 2 meV per atom in an insulator, and up to 20 in a metal. Where both functionals give a crystal no moments and a gap of over 0.15 eV, and r²SCAN shows that the coarser mesh displaces its structure, that is corrected in the same way."}, "notes": ["B3LYP began from r²SCAN's result, and ran on a coarser k-mesh. Its energy is corrected to the usual mesh by the change that r²SCAN shows between the two, which in a metal leaves it uncertain by 5 to 20 meV per atom."], "structure": {"cell": {"a": 4.186, "c": 38.751}, "sites": [["Sn", "6c", 0, 0, 0.1325], ["Sn", "6c", 0, 0, 0.2913], ["As", "3a", 0, 0, 0], ["As", "6c", 0, 0, 0.431]], "relaxed_in": "B3LYP", "starting_structure": "a calculated one from the Materials Project", "before_relaxation": {"space_group": "R-3m", "cell": {"a": 4.113, "c": 36.492}, "sites": [["Sn", "6c", 0, 0, 0.1352], ["Sn", "6c", 0, 0, 0.2891], ["As", "3a", 0, 0, 0], ["As", "6c", 0, 0, 0.43]]}}, "values": {"volume_Å3_per_atom": 28.0, "density_g_per_cm3": 5.93, "formation_energy_eV_per_atom": 0.069, "band_gap_eV": 0.0, "magnetic_order": "none"}, "measured": ["Measured at an unlisted temperature: a = 4.083 Å and c = 36.002 Å (Philosophical Magazine, Serie 7 20, 913, 1935; COD 1010003). Cells that old were often given in kX units, and so may be 0.2% too short. The relaxed volume is 13.1% larger. Only the cell is compared, since that entry's coordinates are uncertain."], "notes_on_the_results": {"notes": ["Relaxed Sn₄As₃: space group R-3m, 7 atoms in the primitive cell, 28.00 Å³ per atom, 5.93 g/cm³", "Neighbours: Sn1 has 3 As at 2.77 Å and 3 Sn at 3.58 Å. Sn2 has 6 As (3 at 2.91 and 3 at 3.24 Å). As1 has 6 Sn at 2.91 Å. As2 has 6 Sn (3 at 2.77 and 3 at 3.24 Å).", "The strongest bonds, judged by their lengths, form layers, and the shortest contact between those is Sn–Sn at 3.58 Å.", "Formation energy: 0.069 eV per atom, from grey Sn (space group Fd-3m) and grey As (space group R-3m).", "Magnetism: no moments.", "r²SCAN had relaxed the crystal to 25.40 Å³ per atom.", "Band gap (B3LYP): none, so it is a metal."]}, "run_times": {"this_calculation": ["The learned potential PET-MAD, first guess at the structure, which DFT may not use (7 atoms): 8 s on 4 vCPUs (AMD EPYC).", "r²SCAN single point, 5 runs (7 atoms): from 4 s (196 k-points, light settings) to 24 s (432 k-points) on 4 vCPUs, summing to 56 s.", "r²SCAN relaxation, 2 runs (7 atoms, 5 steps): 23 s (675 k-points) and 50 s (256 k-points) on 4 vCPUs.", "B3LYP relaxation, 2 runs (7 atoms, 100 k-points): 79 s (2 steps) and 3.6 min (7 steps) on 16 vCPUs (AMD EPYC).", "Together these used 88 vCPU-minutes."]}}